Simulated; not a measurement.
{"film": "amorphous In–Ga oxide (In:Ga = 1:1)", "defect": "one N in place of an O", "series": "N atoms in place of O in amorphous In–Ga oxide (In:Ga = 1:1), from site to site", "method": "Plane-wave PAW DFT in our DFT code, at the one k-point (¼, ¼, ¼) and at the film's own fixed lattice. r²SCAN found the structures, with the middle of a smooth cutoff at 330 eV in the searches and then at 540 eV. HSE06, DD-PBE0 and HISS are single points at those structures, at 510 eV. DD-PBE0 has 1/ε∞ = 0.275 of exact exchange, by the film's calculated ε∞, and HISS is a double range-separated hybrid. An even number of electrons was relaxed without spin, and then tested for a lower magnetic state in r²SCAN, but not in the hybrids. \"HSE06, relaxed\" is no single point, but has each structure converged again in HSE06. At each charge DFT relaxed starting structures about the site. Where a first round of those gave a form of the wanted sort, with an even number of electrons, a learned potential proposed more. The lowest form of that sort was taken, which needn't be the lowest in the cell. Where hops were searched, it then settled, step by step, into any lower minimum that it reaches with its charge kept, either over less than 0.2 eV or, if that minimum is no hop away, by a way no higher than its lowest hop. The film wasn't annealed about it. At −1 it's the ion N³⁻ at the chosen O's site, or within 2.5 Å of it. At 0 that N has one hole, and at +1 it's bonded to a neighbouring O, wherever the two then lie. A lone N with two holes, or one that is bonded to several O, wasn't searched. A single hole counts as trapped if two atoms have at least 0.45 of its spin in r²SCAN, by Hirshfeld's moments. r²SCAN tends to spread a hole, and to distort the film too little about it. It may find none where a hybrid would, and the hybrids' single points may bind one too weakly. That, or a missed form, would make the correlation energy U too low. A formation energy has the Fermi level at the same method's conduction edge, counts N from ½N₂ and O from ½O₂ at rest, and has Kumagai and Oba's correction for a charge's images. A level (q/q′) is the Fermi level at which those charges' lowest forms tie. Unless they say otherwise, levels are counted from the same method's conduction edge in the perfect cell, with its atoms at rest, so a positive one is in the band. The valence edge is that cell's highest filled level, and a level under it means that the holes would rather be in the band. Two charges' forms may lie at different places, and what is calculated from both then includes the energy of that move. The edges are from a 2×2×2 mesh through Γ. Electrons that spread over more than a quarter of the atoms are the band's, and give no value. Atoms' charges and spins, lengths and harmonic wavenumbers are r²SCAN's, the last with all but the defect's own atoms held. A free energy adds the ideal gases, those atoms' modes and an O₂'s spin states, less the chosen O's three modes for each O of the film that those atoms include or replace, and no other change in the film's vibrations or edges. To see whether the glass itself had relaxed, each of r²SCAN's forms was undone and relaxed, which can miss a gain. A form one hop away wasn't, and may include one. It's the end of a hop that was recorded, and others may end lower. In, Ga and Zn count as bonded to O, F or N within 2.65, 2.35 and 2.5 Å, and to Cl within 0.35 more. Two anions are bonded within 2.1 Å, or 2.3 with Cl. A metal's count of O leaves out an added O₂. Its bond to O is broken or made if it passes that length by 0.15 Å on both sides. Coordinates are in Å from the middle of the defect's anions, or from the O that has most of a lone hole, as are a form's distances to the chosen site and to other forms. The film's change leaves out any atom that is added or taken out, with its bonds.", "film's_making": "The film is modelled by 8 cubic, periodic and stoichiometric cells of 180 atoms, with no surface and no hydrogen of their own. A learned potential cooled each from a melt, at 10 K/ps from 1,900 to 700 K, at no pressure. r²SCAN relaxed the cells to zero pressure, though a cube keeps a shear stress of about 1 GPa, and aged them: it put a vacancy (neutral, and +2) or a proton at each O, or a hydride beside each metal atom, relaxed, undid that and relaxed again, and kept any form that was over 0.04 eV lower with no O–O or metal–metal bond. A wider search can still find lower ones. A sputtered or ALD film isn't made so, and its structure may differ.", "known_errors": "At 30 sites of ten such defects in three compositions, r²SCAN's search was repeated with up to twice the starts and other random shakes. Of their 55 forms, 51 kept their energy within 0.05 eV. The other four differed by 0.3 to 0.5 eV (20 to 35% of r²SCAN's mean gap), two each way, so a search can miss a lower form. In cells four times as large, relaxed again in r²SCAN at the lower cutoff and with no new search, 55 formation energies moved by 0.13 eV, and 39 levels by 0.12 (root mean squares; both about 9% of that gap). Those of charged added O, of two holes and of two trapped electrons moved by up to 0.5. At the same structures, 16 r²SCAN levels differed in VASP by 0.04 eV, and 47 formation energies by 0.08 (root mean squares; 3 and 6% of that gap). From each method's conduction edge, 27 two-electron levels of added O, and of N, F or Cl in an O's place, lay on average 0.60 eV higher in r²SCAN than in the RPA with G₀W₀'s edge, and 0.42 higher in HSE06 (20 and 14% of G₀W₀'s gap). DD-PBE0's and HISS's differed from the RPA's by 2 and 4% of it (root mean squares).", "lab_check": "No energy or level of this defect in an amorphous film was compared with a measurement, so those and their trends with composition are unchecked. In crystals, the enthalpies of making Zn₃N₂, GaN and InN from their metals' oxides and N₂, with O₂ given off, were compared with measured ones, at 298 K and with r²SCAN's harmonic modes. HSE06's were 8% too low (0.39 eV for each N; a root mean square), which misses our bar of 0.2 eV, DD-PBE0's 8%, r²SCAN's 6% and HISS's 3%. HSE06's changes between metals were off by 22% of the measured changes, within our bar of 50%. In crystalline ZnO, the (0/−1) level's depth under the conduction edge was compared with a measured optical threshold. HSE06's was 45% too shallow (0.95 eV), which misses our bar of 0.3 eV, r²SCAN's 72%, DD-PBE0's 30% and HISS's 27%, though a threshold can overstate a level's depth. There HSE06 puts most of the neutral form's hole on N, as is observed. The level's change between oxides is unchecked. HSE06's gap of amorphous InGaZnO₄ is 21% under measured ones, and DD-PBE0's and HISS's are 8 to 9% over.", "cell": {"atoms": "In36 Ga36 O108", "side_Å": 13.23, "film's_density_g/cm³": 6.02}, "site": "cell 6, site 79 (In3Ga), an O that was chosen at random, apart from its cell's others", "that_O_in_the_perfect_film": {"its_metals_(and_how_many_O_each_has)": "Ga at 2.02 Å (5 O), In at 2.09 Å (5 O), In at 2.17 Å (5 O), In at 2.33 Å (5 O)", "Bader_charge_e": -1.29, "electron's_potential_energy_over_the_mean_at_O_eV": -0.69, "atoms_within_3.5_Å_of_it_xyz": "O 0.00 0.00 0.00; Ga -0.08 -1.53 1.32; In 0.38 -1.21 -1.66; In 1.52 1.10 1.10; In -1.75 1.42 -0.61; O 0.88 -0.33 2.48; O -0.99 -2.46 -0.35; O -2.87 0.29 0.79; O -0.39 2.26 -1.97; O 2.45 1.70 -0.77; O 0.68 2.99 0.96; O -1.64 -1.57 2.28; O -0.90 -0.87 -3.19; O 1.15 -2.91 1.55"}, "cell's_gap_eV": {"r²SCAN": 1.8, "HSE06": 2.84, "DD-PBE0": 3.78, "HISS": 3.79, "HSE06, relaxed": 2.9}, "calculated_static_permittivity_in_the_correction": 12.9, "charges": [{"charge": "+1", "starting_structures": "33", "it_is": "N bonded to an O", "bonds": ["O–N at 1.505 Å"], "its_anions": [{"atom": "O", "its_metals_(and_how_many_O_each_has)": "Ga at 1.87 Å (4 O), In at 2.46 Å (4 O)", "Bader_charge_e": -0.89}, {"atom": "N", "its_metals_(and_how_many_O_each_has)": "In at 2.04 Å (4 O), In at 2.14 Å (4 O), In at 2.20 Å (4 O)", "Bader_charge_e": -0.87}], "from_the_chosen_site_Å": 0.77, "film's_change": {"furthest_move": "O by 1.26 Å", "move_over_0.5_Å": "2 O, 2 Ga and 1 In", "bonds_broken": "2 Ga–O", "bonds_made": "1 In–O and 1 Ga–O"}, "atoms_within_3.5_Å_xyz": "O -0.27 -0.69 0.12; N 0.27 0.69 -0.12; In 1.14 -0.05 -1.80; Ga 0.33 -1.13 1.83; In -1.36 2.03 -0.51; In 1.84 1.62 1.12; O -2.51 0.98 1.01; O 1.20 0.29 2.60; O -1.33 -1.22 2.53; O 2.22 -1.82 -1.39; In -2.80 -1.17 1.04; O -0.34 -0.25 -3.19; O 1.57 -2.48 1.75", "its_own_atoms'_wavenumbers_cm⁻¹": [840, 649, 567, 508, 276, 268], "highest_filled_Kohn–Sham_level,_where_it's_over_the_valence_edge_and_lies_at_the_defect,_from_the_conduction_edge_eV": {"r²SCAN": -1.58, "HSE06": -2.58, "DD-PBE0": -3.51, "HISS": -3.49, "HSE06, relaxed": -2.57}, "formation_energy_eV": {"r²SCAN": 5.95, "HSE06": 6.01, "DD-PBE0": 6.45, "HISS": 6.65, "HSE06, relaxed": 6.05}, "of_which_the_images'_correction_in_r²SCAN_eV": 0.08, "to_add_for_a_free_energy_eV": {"against": "1 bar of N₂ and 0.2 bar of O₂"}}, {"charge": "0", "starting_structures": "8, of which 1 shared their charge with a band, or had no bond to hold it", "its_anions": [{"atom": "N", "its_metals_(and_how_many_O_each_has)": "In at 2.09 Å (4 O), In at 2.14 Å (4 O), In at 2.15 Å (4 O)", "Bader_charge_e": -1.12, "spin": 0.78}], "atoms_with_at_least_0.1_of_the_hole's_spin": [{"atom": "N", "its_metals_(and_how_many_O_each_has)": "In at 2.09 Å (4 O), In at 2.14 Å (4 O), In at 2.15 Å (4 O)", "Bader_charge_e": -1.12, "spin": 0.78, "is_the_defect's_own_atom": true}], "from_the_chosen_site_Å": 0.4, "film's_change": {"furthest_move": "Ga by 0.35 Å", "bonds_made": "1 In–O"}, "atoms_within_3.5_Å_xyz": "N 0.00 0.00 0.00; In 0.43 -1.51 -1.38; In 1.51 0.79 1.29; In -1.77 1.15 -0.37; Ga -0.04 -2.16 1.72; O 0.80 -0.72 2.58; O -0.47 2.19 -1.74; O -0.78 -2.77 0.02; O 2.49 1.41 -0.59; O -2.88 -0.02 1.11; O 0.78 2.74 1.21; O -0.86 -1.20 -2.93", "formation_energy_eV": {"r²SCAN": 4.77, "HSE06": 4.82, "DD-PBE0": 4.82, "HISS": 4.91, "HSE06, relaxed": 4.82}}, {"charge": "−1", "starting_structures": "24", "it_is": "a nitride ion", "its_anions": [{"atom": "N", "its_metals_(and_how_many_O_each_has)": "Ga at 1.94 Å (4 O), In at 2.07 Å (4 O), In at 2.11 Å (4 O), In at 2.22 Å (4 O)", "Bader_charge_e": -1.53}], "from_the_chosen_site_Å": 0.09, "film's_change": {"furthest_move": "O by 0.30 Å", "bonds_made": "1 In–O"}, "atoms_within_3.5_Å_xyz": "N 0.00 0.00 0.00; Ga -0.08 -1.49 1.24; In 0.42 -1.10 -1.70; In 1.56 1.04 0.98; In -1.65 1.34 -0.65; O 1.09 -0.54 2.50; O -1.13 -2.52 -0.54; O -2.95 0.23 0.67; O -0.37 2.29 -2.07; O -1.64 -1.56 2.20; O 2.51 1.73 -0.91; O 0.77 2.98 0.88", "its_own_atoms'_wavenumbers_cm⁻¹": [658, 584, 492], "highest_filled_Kohn–Sham_level,_where_it's_over_the_valence_edge_and_lies_at_the_defect,_from_the_conduction_edge_eV": {"HSE06": -2.52, "DD-PBE0": -3.44, "HISS": -3.37, "HSE06, relaxed": -2.56}, "formation_energy_eV": {"r²SCAN": 3.35, "HSE06": 3.08, "DD-PBE0": 2.69, "HISS": 2.82, "HSE06, relaxed": 3.05}, "of_which_the_images'_correction_in_r²SCAN_eV": 0.11, "to_add_for_a_free_energy_eV": {"against": "1 bar of N₂ and 0.2 bar of O₂", "100 °C": -0.04}}], "between_the_charges'_forms_in_r²SCAN_Å": {"+1 and 0": 1.1, "+1 and −1": 0.8, "0 and −1": 0.5}, "levels_from_the_conduction_edge_eV": {"(+1/−1)": {"r²SCAN": -1.3, "HSE06": -1.47, "DD-PBE0": -1.88, "HISS": -1.91, "HSE06, relaxed": -1.5}, "(+1/0)": {"r²SCAN": -1.18, "HSE06": -1.2, "DD-PBE0": -1.62, "HISS": -1.74, "HSE06, relaxed": -1.23}, "(0/−1)": {"r²SCAN": -1.42, "HSE06": -1.74, "DD-PBE0": -2.13, "HISS": -2.09, "HSE06, relaxed": -1.77}}, "those_levels_over_the_valence_edge_eV": {"(+1/−1)": {"r²SCAN": 0.5, "HSE06": 1.37, "DD-PBE0": 1.9, "HISS": 1.87, "HSE06, relaxed": 1.4}, "(+1/0)": {"r²SCAN": 0.62, "HSE06": 1.64, "DD-PBE0": 2.15, "HISS": 2.05, "HSE06, relaxed": 1.67}, "(0/−1)": {"r²SCAN": 0.38, "HSE06": 1.1, "DD-PBE0": 1.64, "HISS": 1.7, "HSE06, relaxed": 1.13}}, "correlation_energy_U,_the_second_electron's_level_less_the_first's_eV": {"r²SCAN": -0.24, "HSE06": -0.54, "DD-PBE0": -0.51, "HISS": -0.35, "HSE06, relaxed": -0.54}, "stablest_of_these_charges_at_the_conduction_edge,_before_any_hop": {"r²SCAN": "−1", "HSE06": "−1", "DD-PBE0": "−1", "HISS": "−1", "HSE06, relaxed": "−1"}, "those_methods_agree_on_it": true, "formation_energy_of_this_site's_bare_vacancy,_before_any_settling_elsewhere,_by_charge_eV": {"+2": {"r²SCAN": 4.48, "HSE06": 4.67, "DD-PBE0": 5.53, "HISS": 5.81, "HSE06, relaxed": 4.76}, "0": {"r²SCAN": 3.41, "HSE06": 3.2, "DD-PBE0": 3.27, "HISS": 3.66, "HSE06, relaxed": 3.2}}, "energy_of_filling_it_from_½N₂,_with_electrons_at_the_conduction_edge_eV": {"from charge 0 to −1": {"r²SCAN": -0.06, "HSE06": -0.12, "DD-PBE0": -0.58, "HISS": -0.84, "HSE06, relaxed": -0.16}, "from charge +2 to −1": {"r²SCAN": -1.13, "HSE06": -1.59, "DD-PBE0": -2.84, "HISS": -3.0, "HSE06, relaxed": -1.72}}, "note_on_the_runs": "A run of rough relaxations has up to four, with the time of all and the steps of the longest.", "run_times": ["rough r²SCAN relaxations of a search, in our DFT code, 33 runs (180 atoms): 81 to 2,057 s each on 4 vCPUs (AMD EPYC, Intel Xeon).", "relaxations with a learned potential, and not DFT, 2 runs (180 atoms): 7 to 8 s each on one shared H100.", "r²SCAN relaxation and single point, in our DFT code, 4 runs (180 atoms): 228 to 404 s each on 8 vCPUs (AMD EPYC, Intel Xeon).", "single points in HSE06, DD-PBE0, HISS, with the search for lower states, in our DFT code, 3 runs (180 atoms): 58 to 125 s each on one H100.", "HSE06 relaxation and single point, in our DFT code, 3 runs (180 atoms): 28 to 61 s each on one H100.", "r²SCAN force constants by finite differences, in our DFT code, 3 runs (180 atoms): 288 to 486 s each on 8 vCPUs (AMD EPYC).", "the molecule N₂ in each method, with its modes, in our DFT code (2 atoms): 189 s on 8 vCPUs (AMD EPYC).", "the molecule O₂ in each method, in our DFT code (2 atoms): 256 s on 8 vCPUs (AMD EPYC).", "rough r²SCAN relaxations of a search, in our DFT code (180 atoms): 53 s on 8 vCPUs (AMD EPYC).", "single points in HSE06, DD-PBE0, HISS, with the search for lower states, in our DFT code (180 atoms): 57 s on one H200.", "HSE06 relaxation and single point, in our DFT code (180 atoms): 28 s on one H200.", "single points in r²SCAN, HSE06, DD-PBE0, HISS, with the search for lower states, in our DFT code (180 atoms): 139 s on one H200.", "single points in HSE06, with the search for lower states, in our DFT code (180 atoms): 39 s on one H200."]}